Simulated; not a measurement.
{"series": "Capture at the (+1/0) level of Ta on a group-IV site, in several hosts", "what_changes": "the host", "about": "These values are gathered from the members' own records, and the series may have further members that aren't given here. A pair of members is compared in the methods that have both. The methods disagree on it if two put it in opposite orders, each by more than any stated margin, and it's otherwise too close to tell if one is within that margin. Signs are counted likewise. A percentage is null where the mean size is within the margin. Agreement between methods doesn't show that they're right.", "quantities": [{"quantity": "the level above the valence band, in eV", "methods_and_checks": ["DFT, in supercells of 120 to 224 sites, with the screened hybrid HSE06, r²SCAN with 1/ε∞ of exact exchange (DD-r²SCAN), the middle-range hybrid HISS and plain r²SCAN. Each has its own band edges and its own curves, along the line between the two charges' minima. A small v is a vacancy. HSE06's levels passed their lab check, missing 55 measured ones, mostly in Si, Ge and GaN, by 0.13 eV on average (10% of the gap), while HISS's and r²SCAN's failed it. HSE06's differences within a host missed by 0.14 eV, nearly their own mean size, its only three in oxides were about 0.4 eV too shallow, and no gate oxide or silicon nitride was checked."], "members": [{"member": "Ta_Si in SiGe, ordered as zinc blende (the real alloy is random)", "note": "Its own record has further notes. It's outside the gap in r²SCAN.", "HSE06": 0.1, "DD-r²SCAN": 0.09, "HISS": 0.18, "r²SCAN": -0.02}, {"member": "Ta_Si in silicon", "note": "Its own record has further notes.", "HSE06": 0.35, "DD-r²SCAN": 0.28, "HISS": 0.29}, {"member": "Ta_Si in 4H-SiC", "note": "It lies on the quasi-cubic site of Si.", "HSE06": 2.51, "DD-r²SCAN": 2.65, "HISS": 2.78, "r²SCAN": 2.17}]}, {"quantity": "the mean of the two charges' relaxation energies, in eV", "methods_and_checks": ["DFT, in supercells of 120 to 224 sites, with the screened hybrid HSE06, r²SCAN with 1/ε∞ of exact exchange (DD-r²SCAN), the middle-range hybrid HISS and plain r²SCAN. Each has its own band edges and its own curves, along the line between the two charges' minima. A small v is a vacancy. These missed their lab check: 20 in HSE06, mostly in GaN, were too large by 0.17 eV on average (53% of their mean), as an offset and not a factor, though changes within a host were good to 28%."], "members": [{"member": "Ta_Si in SiGe, ordered as zinc blende (the real alloy is random)", "note": "Its own record has further notes.", "HSE06": 0.03, "DD-r²SCAN": 0.03, "HISS": 0.04, "r²SCAN": 0.03}, {"member": "Ta_Si in silicon", "note": "Its own record has further notes.", "HSE06": 0.32, "DD-r²SCAN": 0.31, "r²SCAN": 0.29}, {"member": "Ta_Si in 4H-SiC", "note": "It lies on the quasi-cubic site of Si.", "HSE06": 0.36, "DD-r²SCAN": 0.36, "HISS": 0.39, "r²SCAN": 0.33}], "agreement": {"margin": 0.03, "all methods": {"on_each_member's_sign": {"agree": 2, "disagree": 0, "too_close_to_tell": 1}, "on_each_pair's_order": {"agree": 3, "disagree": 0}}, "DD-r²SCAN against HSE06": {"on_each_member's_sign": {"agree": 2, "disagree": 0, "too_close_to_tell": 1}, "on_each_pair's_order": {"agree": 3, "disagree": 0}, "mean_difference": -0.00333, "mean_absolute_difference_as_percent_of_the_mean_size": 1.4, "mean_absolute_difference_in_changes_between_members_as_percent_of_their_mean_size": 3.0}, "r²SCAN against HSE06": {"on_each_member's_sign": {"agree": 2, "disagree": 0, "too_close_to_tell": 1}, "on_each_pair's_order": {"agree": 3, "disagree": 0}, "mean_difference": -0.02, "mean_absolute_difference_as_percent_of_the_mean_size": 8.5, "mean_absolute_difference_in_changes_between_members_as_percent_of_their_mean_size": 9.1}, "HISS against HSE06": {"on_each_member's_sign": {"agree": 1, "disagree": 0, "too_close_to_tell": 1}, "on_each_pair's_order": {"agree": 1, "disagree": 0}, "mean_difference": 0.02, "mean_absolute_difference_as_percent_of_the_mean_size": 10.3, "mean_absolute_difference_in_changes_between_members_as_percent_of_their_mean_size": 6.1}}}, {"quantity": "the classical barrier to capturing a hole, in eV, where the level is in the gap and the curves give one under 2.5", "methods_and_checks": ["DFT, in supercells of 120 to 224 sites, with the screened hybrid HSE06, r²SCAN with 1/ε∞ of exact exchange (DD-r²SCAN), the middle-range hybrid HISS and plain r²SCAN. Each has its own band edges and its own curves, along the line between the two charges' minima. A small v is a vacancy. These missed their lab check: half of 16 in HSE06 were 0.12 to 2.3 eV where the measured activation energy is under 0.09, so a high one doesn't show that the real capture is slow."], "members": [{"member": "Ta_Si in SiGe, ordered as zinc blende (the real alloy is random)", "note": "Its own record has further notes.", "HSE06": 0.03, "DD-r²SCAN": 0.03}, {"member": "Ta_Si in silicon", "note": "Its own record has further notes. HSE06's is not found, as the level stops moving."}, {"member": "Ta_Si in 4H-SiC", "note": "It lies on the quasi-cubic site of Si. HSE06's is over 2.5."}]}]}